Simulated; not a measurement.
{"formula": "AgSnSbS4", "space_group": "Imma", "property": "spin–orbit splittings at the band edges", "method": {"name": "r²SCAN with spin–orbit coupling", "program": "dft", "known_error": "In our tests on 11 semiconductors with no atom heavier than tellurium, r²SCAN's split-off energies were typically 5% under the measured ones (in Carrier and Wei, arXiv:cond-mat/0403409), while its gaps are usually too narrow, and its spin splittings have had only one test against measurement (Sakano et al., arXiv:1205.3005)."}, "notes": ["The bands, and so the gap, were made self-consistent with spin–orbit coupling, with no atom moved.", "The crystal has an inversion, which with time reversal keeps every level twofold, so no band's spins are split.", "Coordinates of k are in the reciprocal axes of the conventional cell.", "The remaining notes are on the crystal's structure and ground state.", "r²SCAN puts Cu's and Ag's filled d levels too high, so such a compound's gap is typically 0.6 to 1.1 eV too narrow, and can close."], "structure": {"cell": {"a": 7.741, "b": 7.839, "c": 11.047}, "sites": [["Ag", "4e", 0, 0.25, 0.6237], ["Sn", "4c", 0.25, 0.25, 0.25], ["Sb", "4a", 0, 0, 0], ["S", "8h", 0, 0.0237, 0.2504], ["S", "8i", 0.2458, 0.25, 0.0198]], "relaxed_in": "r²SCAN", "starting_structure": "a calculated one from the Alexandria database"}, "values": {"r²SCAN_gap_without_the_coupling_eV": 0.06, "r²SCAN_gap_with_the_coupling_eV": 0.06, "valence_top_at": "near k = (0, 0.11, 1)", "conduction_bottom_at": "Γ", "valence_spin_splitting_meV": 0, "valence_spin_splitting_coefficient_α_eV_Å": 0, "conduction_spin_splitting_meV": 0, "conduction_spin_splitting_coefficient_α_eV_Å": 0}, "ground_state": {"method": "r²SCAN", "program": "dft", "energy_above_hull_meV_per_atom": 45, "magnetic_order": "none"}, "notes_on_the_results": {"notes": ["Without the coupling, neither edge is a threefold level that lies clear of the other bands, so no split-off energy is given."]}, "run_times": {"this_property": ["r²SCAN+SOC single point with band energies (14 atoms, 72 k-points, with a search for the band edges over many further k-points): 20 s on 16 vCPUs (AMD EPYC)."]}}